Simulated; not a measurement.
{"formula": "Ti5Cu", "space_group": "Cmmm", "property": "relaxed structure and formation energy", "method": {"name": "r²SCAN", "program": "dft", "known_error": "On alloys and other crystals with few anions or none in our tests, it missed measured formation enthalpies by 0.05 eV per atom and volumes by 1.5% on average. Its competing phases and elements may have used any of our builds. Put on one zero, their energies agreed within 0.13 meV per atom in nine of ten, but about one magnetic run in fifty ended in another state."}, "notes": ["A learned potential took the relaxation's first steps, and DFT finished it. No distortion of lower symmetry was looked for, except any that an order of spins or orbitals brings, so the crystal may be unstable against one.", "The hull is built from a list of measured and predicted phases of these elements, in the same method. Most of those were relaxed by a learned potential and then loosely by DFT, which in a few left the potential's cell as it was.", "In our tests the cohesive energies of 22 transition metals missed by 0.4 eV per atom on average, and a compound carries its elements' errors in proportion.", "The states at the Fermi level are averaged over about 0.1 eV.", "A label such as Ti1 counts that element's sites, in the structure's order.", "The formation energy is relative to ω-Ti (lower in r²SCAN than its usual form) and fcc Cu.", "Our list of phases has no other structure of this formula, so none was compared.", "r²SCAN can give a metal moments that are too large, or that the real one lacks, and can choose the wrong order."], "structure": {"cell": {"a": 4.082, "b": 11.583, "c": 4.148}, "sites": [["Ti", "2a", 0, 0, 0], ["Ti", "4i", 0, 0.3302, 0], ["Ti", "4j", 0, 0.1646, 0.5], ["Cu", "2c", 0.5, 0, 0.5]], "relaxed_in": "r²SCAN", "before_relaxation": {"source": "a calculated one from the Alexandria database", "space_group": "Cmmm", "cell": {"a": 4.038, "b": 12.025, "c": 4.031}, "sites": [["Ti", "2a", 0, 0, 0], ["Ti", "4i", 0, 0.3327, 0], ["Ti", "4j", 0, 0.1643, 0.5], ["Cu", "2c", 0.5, 0, 0.5]]}}, "values": {"formation_energy_eV_per_atom": 0.023, "energy_above_hull_meV_per_atom": 82, "cohesive_energy_eV_per_atom": 4.53, "band_gap_eV": 0.0, "states_at_fermi_level_per_eV_per_atom": 0.76, "unenhanced_sommerfeld_coefficient_mJ_per_K2_per_mol_of_atoms": 1.79, "density_g_per_cm3": 5.13, "volume_Å3_per_atom": 16.34, "magnetic_order": "antiferromagnetic", "kind_of_order_is_decided_in_this_method": true, "net_moment_μB_per_formula_unit": 0.0, "dimensions_of_bonding": 3, "is_polar": false, "nearest_neighbours_Å": {"Ti–Ti": 2.76, "Ti–Cu": 2.79}, "neighbours": {"Ti1": "8 Ti (4 at 2.82 and 4 at 2.83 Å) and 4 Cu at 2.91 Å [cuboctahedron]", "Ti2": "10 Ti (2 at 2.76, 4 at 2.83 and 4 at 2.91 Å) and 2 Cu at 2.86 Å [cuboctahedron]", "Ti3": "2 Cu at 2.79 Å and 10 Ti at 2.82 to 2.91 Å [cuboctahedron]", "Cu": "12 Ti (4 at 2.79, 4 at 2.86 and 4 at 2.91 Å) [cuboctahedron]"}, "lowest_mixture_of_other_formulas": [{"formula": "Ti2Cu", "space_group": "I4/mmm", "share_of_atoms": 0.5, "formation_energy_eV_per_atom": -0.117, "structure_is_from": "the Materials Project"}, {"formula": "Ti", "share_of_atoms": 0.5}], "energy_above_that_mixture_meV_per_atom": 82}, "run_times": {"relaxation_and_ground_state": ["The learned potential PET-MAD, first guess at the structure, which DFT may not use (6 atoms): 12 s on 4 vCPUs (AMD EPYC).", "r²SCAN single point, 11 runs: from 7 s (6 atoms, 324 k-points, spin-polarised, light settings) to 86 s (12 atoms, 432 k-points, spin-polarised) on 4 vCPUs, summing to 4.2 min.", "r²SCAN single point, 3 runs (spin-polarised, light settings): from 7 s (6 atoms, 540 k-points) to 11 s (12 atoms, 270 k-points) on 16 vCPUs (AMD EPYC), summing to 28 s.", "r²SCAN relaxation, 2 runs (spin-polarised): 18 s (6 atoms, 400 k-points, 8 steps) and 33 s (12 atoms, 288 k-points, 4 steps) on 16 vCPUs (AMD EPYC).", "r²SCAN relaxation (6 atoms, 400 k-points, spin-polarised, 2 steps): 28 s on 4 vCPUs (Intel Xeon Platinum 8259CL).", "r²SCAN single point with band energies (12 atoms, 432 k-points, bands at 193 k-points, spin-polarised): 4 s on one H100 GPU.", "Together these used 41 vCPU-minutes and 4 s of an H100."]}}